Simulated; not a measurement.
{"defect": "Al in place of N", "place": "2.6 Å from the electrode's outer plane at interface 1", "stack": "amorphous HfO₂ between TiN(001) electrodes", "series": ["The electrode's outermost N site at interface 1, in a stack of amorphous HfO₂ between TiN(001) electrodes, by what takes it", "Al in place of N, in a stack of amorphous HfO₂ between TiN(001) electrodes, by its depth"], "model": "The clean cell has 289 atoms and an area of 116 Å², with sides of 10.8 and 10.8 Å. It repeats the electrode and the oxide with no vacuum, so it's a shorted capacitor with two interfaces, whose outer planes of metal are 18.8 Å apart. The electrode is 5 atomic planes of rock-salt TiN(001). It has r²SCAN's lattice. The oxide has its exact formula, with no further oxygen for the electrode. So thin a glass lies partly in layers along the electrodes. The learned potential PET-MAD melted the oxide and cooled it over 19 ps to its bulk's density, with springs that kept the electrode whole and the layers from mixing. r²SCAN took the lowest of 3 such stacks, tried 14 local disturbances on it (none of the last round lowered it by over 0.06 eV), and relaxed its atoms and period. It is one model, and a real interface has many structures. A barrier comes from a straight line through the oxide's inner potentials, extended towards the metal, though in a glass they can bend. ", "method": "Plane-wave PAW DFT, with waves that fade out about a cutoff of 510 eV and end at 561, a shifted 2×2×1 k-mesh and 0.2 eV of Gaussian smearing, extrapolated to none. The meta-GGA r²SCAN relaxed all the atoms. The screened hybrid HSE06, the meta-GGA LAK and the GGA PBEsol are single points on its structures. Each functional's last run had a search for lower electronic states, and a free spin unless a note says otherwise. A hybrid gives the oxide the widest gap of these, and is the least suited to the metal. The learned potential PET-MAD relaxed 27 starts at this site. r²SCAN relaxed 3 of the resulting forms. Before r²SCAN's lowest form was chosen, another learned potential relaxed 64 distortions of the best so far, and r²SCAN relaxed 3 of the new forms that it gave. The lattice is the clean stack's. Every formation energy includes r²SCAN's step to a 4×4×1 mesh, which is +0.05 eV. The oxide's band edges are its bulk's in the same functional, lined up by the potential at its inner atoms. A glass's lie in the tails of its bands. The cell is neutral, so any charge on the defect comes from the electrodes, whose Fermi level sets it. Every value is for this cell's 8.6 × 10¹³ defects per cm², with no correction to a lone defect. Inside the oxide that density favours smaller charges, lowers a positive defect's levels and raises a negative one's. No value has vibrations or temperature.", "known_errors": "Against 10 measured barriers for electrons, in stacks with stoichiometric interfaces, HSE06 was 1.34 eV off on average (42% of their size), mostly too low. That failed our check, as it did no better between like cases than predicting no change. Against 8 measured barriers for electrons, in stacks with oxidised interfaces, HSE06 was 0.80 eV off on average (25% of their size), mostly too low. That failed our check, as it did no better between like cases than predicting no change. A defect's shift of the barrier had the measured sign in 9 of 9 cases in HSE06, as a median over sites, though 7 of those medians were under 0.1 eV. No formation energy or size of a shift was checked. Where this model's barriers differ from a real gate's, a defect inside the oxide can take another charge there, and its energy differs by about its charge times that. In r²SCAN, doubling the cell's area (at one k-point) lowered the formation energies of charged defects inside the oxide by 0.07 to 0.21 eV in HfO₂ (four cases, averaging 3.5% of their mean size) and by 0.4 to 0.5 eV in SiO₂ (three, 23%). It moved two in amorphous Al₂O₃ by −0.1 and +0.7 eV, the second of which had rebuilt the small cell's glass, and two at an interface by up to 0.06 eV. A harder search, from other random starts, agreed within 0.02 eV in 22 of 23 sampled cases, and lowered one O vacancy in a glass by 1.4 eV (23%). Both used only PET-MAD. Further starts from another learned potential lowered 5 of 50 cases by over 0.1 eV, by a median of 0.4 eV (19%) and up to 4.8, and the method says whether this case had those. No search annealed, so a lower form can still be missed, above all in a glass.", "notes": ["In r²SCAN the bonding also changed over 5 Å from the defect (5 bonds), which is particular to this model, and the bands' shifts include that dipole. Atoms there moved by up to 0.8 Å, so in another cell the energy could differ by half an eV or more."], "conventions": "A formation energy exchanges atoms with fcc Al and N₂ molecules. A solid element has its r²SCAN structure and no spin, and a hybrid's energy for a metal is a doubtful zero. Edges and peaks count from the Fermi level, and the near atoms' places from the defect, with z rising through the oxide from interface 1 to 2. The barrier runs from the Fermi level to the oxide's conduction edge. The bands' shift fades towards a far electrode because the two are shorted. The barrier's shift follows that of the bands back to the nearer interface, and a positive one raises the electrode's effective work function. A peak is one in the density of Kohn–Sham states on the oxide's atoms near the defect, between −5 and +2.8 eV, and isn't a charge transition level. An orbital of both spins that lay wholly on those atoms would count as two states.", "the_site_in_the_clean_stack_in_r²SCAN": [{"atom": "N113", "bonds_angstrom": ["Ti 2.05", "Ti 2.10", "Ti 2.10", "Ti 2.13", "Ti 2.15"], "bader_charge": -1.71}], "electron_barrier_of_the_clean_interface_eV": {"HSE06": 1.32, "LAK": 1.04, "r²SCAN": 1.04, "PBEsol": 0.93}, "agreement_of_the_functionals": {"formation_energy": "the same sign in all, with a spread of 1.27 eV, or 37% of its mean size", "shift_of_the_barrier": "the same sign in all, with a spread of 0.02 eV, or 24% of its mean size"}, "relaxed_structure": {"r²SCAN": {"bonds_angstrom": {"Al290": {"O153": 1.84, "O193": 1.85, "O150": 1.89, "O289": 1.9, "O144": 1.92}}, "new_bonds_between_host_atoms_angstrom": {"Ti119–O246": 2.41, "O144–Hf224": 2.2, "O148–Hf195": 2.09, "O153–Hf224": 2.15, "O182–Hf189": 2.38, "O207–Hf219": 2.35, "O208–Hf222": 2.74, "O223–Hf224": 2.02}, "broken_bonds_angstrom": {"Ti125–O144": 3.47, "O148–Hf224": 3.24, "O153–Hf281": 3.21, "O182–Hf224": 3.09, "Hf192–O226": 2.84, "Hf195–O242": 3.07, "O201–Hf224": 3.38}, "largest_move_of_a_host_atom_angstrom": {"within 5 Å": 1.22, "beyond": 0.81}, "near_atoms_angstrom": {"Al290": [0.0, 0.0, 0.0], "O153": [0.49, -0.06, 1.77], "O193": [-0.37, 1.75, -0.48], "O150": [1.8, 0.34, -0.46], "O289": [0.27, -1.84, -0.41], "O144": [-1.77, -0.21, 0.73], "Hf229": [-1.85, -2.14, -0.28], "Hf281": [2.47, -1.61, -0.21], "Hf176": [1.59, 2.46, -0.47], "Hf266": [-2.52, 1.62, -0.2], "Hf224": [-1.35, 0.27, 2.83], "Ti124": [0.35, -2.15, -2.61], "O237": [1.49, 2.64, 1.6], "Ti118": [-0.47, 2.17, -2.65], "O270": [-1.94, 2.09, 1.96], "Ti117": [2.19, 0.41, -2.66], "Hf221": [1.8, 1.06, 2.82]}}}, "other_minima_without_the_electronic_search": {"r²SCAN": [{"eV_higher": 0.28, "bonded_to": "three O and one Ti"}, {"eV_higher": 0.76, "bonded_to": "four N"}, {"eV_higher": 0.85, "bonded_to": "four O"}]}, "electrons": {"HSE06": {"oxide_edges_nearest_the_defect_in_the_clean_stack_eV": {"valence": -4.25, "conduction": 1.3}, "those_edges_as_the_layer_of_defects_shifts_them_eV": {"valence": -4.43, "conduction": 1.12}, "peaks_that_it_adds_in_that_gap": [{"eV": -1.25, "state": "filled", "states_on_the_near_atoms": 0.4, "mostly_on": ["Hf229", "Hf266", "Al290", "O144"]}], "bader_charges": {"Al290": 2.5, "O153": -1.47, "O193": -1.56, "O150": -1.53, "O289": -1.58, "O144": -1.55}, "their_changes_from_the_clean_stack": {"O153": -0.16, "O193": -0.22, "O150": -0.19, "O289": -0.18, "O144": -0.19}, "spin_on_the_near_atoms_muB": 0.0, "shift_of_the_oxide's_bands_eV_by_distance_from_that_interface": {"4 Å": -0.18, "7 Å": -0.06, "10 Å": -0.02, "12 Å": -0.04, "14 Å": -0.03}}, "LAK": {"oxide_edges_nearest_the_defect_in_the_clean_stack_eV": {"valence": -3.56, "conduction": 1.02}, "those_edges_as_the_layer_of_defects_shifts_them_eV": {"valence": -3.74, "conduction": 0.85}, "peaks_that_it_adds_in_that_gap": [{"eV": -0.95, "state": "filled", "states_on_the_near_atoms": 0.4, "mostly_on": ["Hf229", "Hf266", "Al290", "O144"]}], "bader_charges": {"Al290": 2.5, "O153": -1.48, "O193": -1.55, "O150": -1.52, "O289": -1.57, "O144": -1.55}, "their_changes_from_the_clean_stack": {"O153": -0.16, "O193": -0.21, "O150": -0.18, "O289": -0.17, "O144": -0.18}, "spin_on_the_near_atoms_muB": 0.0, "shift_of_the_oxide's_bands_eV_by_distance_from_that_interface": {"4 Å": -0.18, "7 Å": -0.05, "10 Å": -0.02, "12 Å": -0.04, "14 Å": -0.03}}, "r²SCAN": {"oxide_edges_nearest_the_defect_in_the_clean_stack_eV": {"valence": -3.41, "conduction": 1.03}, "those_edges_as_the_layer_of_defects_shifts_them_eV": {"valence": -3.59, "conduction": 0.85}, "peaks_that_it_adds_in_that_gap": [{"eV": -0.51, "state": "filled", "states_on_the_near_atoms": 0.5, "mostly_on": ["Hf229", "Hf266", "O144", "Al290"]}], "bader_charges": {"Al290": 2.5, "O153": -1.46, "O193": -1.54, "O150": -1.51, "O289": -1.57, "O144": -1.54}, "their_changes_from_the_clean_stack": {"O153": -0.17, "O193": -0.22, "O150": -0.2, "O289": -0.19, "O144": -0.19}, "spin_on_the_near_atoms_muB": 0.0, "shift_of_the_oxide's_bands_eV_by_distance_from_that_interface": {"4 Å": -0.18, "7 Å": -0.06, "10 Å": -0.02, "12 Å": -0.04, "14 Å": -0.03}}, "PBEsol": {"oxide_edges_nearest_the_defect_in_the_clean_stack_eV": {"valence": -2.98, "conduction": 0.91}, "those_edges_as_the_layer_of_defects_shifts_them_eV": {"valence": -3.16, "conduction": 0.74}, "peaks_that_it_adds_in_that_gap": [{"eV": -0.4, "state": "filled", "states_on_the_near_atoms": 0.5, "mostly_on": ["Hf229", "Hf266", "O144", "Al290"]}], "bader_charges": {"Al290": 2.44, "O153": -1.41, "O193": -1.5, "O150": -1.46, "O289": -1.52, "O144": -1.49}, "their_changes_from_the_clean_stack": {"O153": -0.17, "O193": -0.24, "O150": -0.2, "O289": -0.2, "O144": -0.21}, "spin_on_the_near_atoms_muB": 0.0, "shift_of_the_oxide's_bands_eV_by_distance_from_that_interface": {"4 Å": -0.18, "7 Å": -0.07, "10 Å": -0.03, "12 Å": -0.04, "14 Å": -0.03}}}, "run_times": ["search of the defect's forms with the learned potential PET-MAD (289 atoms): 785 s on 16 vCPUs (AMD EPYC).", "relaxation with r²SCAN, 8 runs (289 atoms): 139 to 1,560 s each on 16 vCPUs (AMD EPYC).", "single point with r²SCAN, 4 runs (289 atoms): 343 to 1,382 s each on 32 vCPUs (AMD EPYC).", "relaxations with a learned potential, and not DFT (289 atoms): 13 s on one shared H100.", "single point with HSE06 (289 atoms): 304 s on one H200.", "single point with HSE06 (289 atoms): 381 s on one H100.", "single point with LAK, 2 runs (289 atoms): 721 to 1,424 s each on 32 vCPUs (AMD EPYC).", "single point with PBEsol, 2 runs (289 atoms): 436 to 779 s each on 32 vCPUs (AMD EPYC)."]}